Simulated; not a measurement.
{"formula": "Ag4Zn5", "space_group": "I4/mmm", "property": "optical response and colour of a metal", "method": {"name": "r²SCAN", "program": "dft", "known_error": "In our tests on 21 metals, its reflectance near 633 nm missed the measured one by 4 percentage points in the median, but by 19 to 28 in copper, TiN and AuAl₂, and in an earlier test by 38 in VN."}, "notes": ["The spectrum is that of independent particles, without local fields or spin–orbit coupling. The free electrons' damping isn't calculated, but taken as 0.1 eV. The transitions between bands are smeared by 0.1 eV, and their lifetimes, which would smooth peaks and dips, are left out.", "A reflectance is a flat surface's at normal incidence, and the colour is that of its mirror reflection in daylight. They and ε are means over polarisations. The film is free-standing and has that mean ε, and the sunlight is AM1.5G. The sphere is far smaller than the wavelength, and a value for a range is a mean over photon energy. The dip is the lowest clear local minimum from 390 to 750 nm, and its place is only rough.", "r²SCAN puts the filled d bands of Ag too high, so any transitions from them begin too low, in a true metal by some tenths of an eV.", "The lowest plasmon is taken as the first energy at which ε₁ rises through zero with an ε₂ under 2, or under 5 if that zero is sharp. The strongest peak of energy loss can lie far higher. Over 8 eV ε₁ often grazes zero, so the plasmon can be many eV wide, and another zero could have counted. Its energy hasn't been tested against measurement."], "structure": {"cell": {"a": 8.286, "c": 4.043}, "sites": [["Ag", "8i", 0.3218, 0, 0], ["Zn", "2a", 0, 0, 0], ["Zn", "8h", 0.3362, 0.3362, 0]], "relaxed_in": "r²SCAN", "starting_structure": "a calculated one from the Alexandria database"}, "values": {"unscreened_plasma_energy_of_free_electrons_eV": 8.97, "polarisation_of_plasmon_and_onset": "none, as they are those of the mean ε", "lowest_plasmon_eV": 9.65, "interband_onset_eV": null, "reflectance_percent": {"450 nm": 70, "550 nm": 72, "633 nm": 79, "650 nm": 79}, "permittivity_at_633_nm": {"ε1": -19, "ε2": 13}, "dip_in_reflectance": {"wavelength_nm": 420, "reflectance_percent": 68}, "interband_ε2": {"0.5 eV": 34, "0.75 eV": 18, "1 eV": 11, "1.25 eV": 7.2, "1.5 eV": 13, "2 eV": 11, "3 eV": 9.2, "5 eV": 3.1}, "plasmonic_quality_−ε1/ε2_at_633_nm": 1.5, "colour_CIELAB": {"L*": 89, "a*": 4, "b*": 3, "C*": 5}, "sunlight_absorbed_by_an_opaque_piece_percent": 18, "daylight_through_a_10_nm_film_percent": 28, "width_of_hyperbolic_range_eV": 0.0, "absorption_of_a_small_sphere_in_water_um2_per_um3": {"400 to 700 nm": 15, "700 to 1350 nm": 2.0}, "mean_interband_ε2_from_800_to_2500_nm": 14}, "ground_state": {"method": "r²SCAN", "program": "dft", "energy_above_hull_meV_per_atom": 26, "magnetic_order": "none"}, "notes_on_the_results": {"notes": ["With the transitions between bands, the lowest plasmon lies at 9.65 eV, where the mean ε₁ rises through zero and ε₂, with the free electrons' part, is 1.7.", "Up to 8 eV, the mean ε₂ of the transitions between bands has a local peak of 14 at 1.8 eV. It is already over 1 at 0.3 eV, the lowest energy that is looked at, so no onset is given. A clear window, in which it stays under 1 just above the plasmon, is looked for only where the plasmon lies under 5 eV.", "Between 0.5 and 5 eV, a small sphere of it in water absorbs with its most prominent peak at 4.57 eV, where its cross-section for each volume is 173 μm² per μm³ and ε is −3.4 + 2.7i for the polarisation that absorbs most. The sphere's plasmon needs ε₁ near −3.5 and a small ε₂."]}, "run_times": {"this_property": ["r²SCAN single point with independent-particle optics (9 atoms, 648 k-points, 43 empty bands, k·p interpolation between the k-points): 21 min on 4 vCPUs (AMD EPYC)."]}}